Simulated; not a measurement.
{"stack_from_the_bottom_up": "Mo(001) | about 15 O atoms per nm² | Mo(001)", "subject": "The electrical resistance and the adhesion of a join that holds foreign atoms, such as an etch, a precursor or the air leaves, as at the floor of a via in a chip's wiring.", "series": ["Conductors on both sides of about 15 O atoms per nm² (what changes is the conductor)", "O between two crystals of Mo(001) (what changes is its amount)"], "method": {"structure": "Plane-wave PAW r²SCAN in our DFT code, at 0 K, with a smooth cutoff centred on 540 eV and no spin–orbit coupling. The slab has 97 atoms and 60 Å², with vacuum beyond it and a dipole correction. Its crystals share one plane lattice, at which each bulk was relaxed along the normal. Each lead's outer planes keep that bulk's spacing, and the upper ones move as one block. The rest was relaxed with 12 k-points in the plane and 0.2 eV of Gaussian smearing, with spin. The candidate forms were ranked without spin, and only the lowest few were tried with it.", "search": "The learned potentials PET-MAD-XS and PET-MAD proposed forms, in 2,160 relaxations and short anneals. Those varied each crystal's translation and twin, the foreign atoms' places, and the number of each lead's atoms at its face (by whole formula units), which come from or go to its bulk. The first, independent searches ended 0.00, 0.06, 0.07 and 0.34 J/m² over PET-MAD's lowest, and others went on from their forms, so a lower one may well exist. r²SCAN relaxed 13 forms, and the lowest that kept both leads' crystals whole is given. The faces, their orientation and the repeat were chosen, and the foreign atoms were kept at the join and from forming a gas's molecules, so their loss wasn't tried.", "resistance": "Landauer transmission at zero bias between two semi-infinite perfect crystals, from plane-wave PAW DFT in our DFT code, in r²SCAN, PBEsol and LAK (the meta-GGA of Lebeda, Aschebrock and Kümmel), all on one structure. The junction's potential comes from a slab of 181 atoms, with about 15 Å or more of each crystal, k-points that span 38 Å or more, a Gaussian smearing of 0.1 eV and no search for lower electronic states. Each crystal's potential comes from a bulk run of its own. The plane waves fade out smoothly around 540 eV in r²SCAN, 510 eV in PBEsol and 570 eV in LAK. The conductance per area, G, is averaged over the electrons' energies at 300 K, with the atoms at rest, and is summed over 86 inequivalent k-points in r²SCAN, on a fixed mesh of 14×12. With G₁ and G₂ the perfect crystals' ballistic conductances, the specific resistance is 1/G − (1/G₁ + 1/G₂)/2, a formula that takes the arriving electrons' directions to be randomised. 1 fΩ m² is 10⁻¹⁵ Ω m².", "adhesion": "The work of separation is the least that was found for a cut at the join, with the foreign atoms free to take any place on either face, so a fast crack may need more. The leads' atoms only relax after each such move, though that can rebuild a face. None comes from or goes to the bulk on parting, so the faces keep any vacancies of the join. The potentials relaxed 1,230 partings, and r²SCAN their best 6. Those came from two independent searches, whose works differed by 0.10 J/m² (3.9%). They tried other places for the foreign atoms only in cuts that ran among them or within about a plane of the nearest, though then from any depth, and only relaxed the other cuts. Each half keeps the stack's plane lattice, and was shaken and relaxed by r²SCAN, with no other search for reconstructions. The energies are single points with 30 k-points and 0.15 eV of smearing, extrapolated to none, each with a search for lower electronic states, which tries other magnetic orders in r²SCAN only. PBEsol and RPBE use r²SCAN's structures, scaled evenly to their own mean volume of the two leads."}, "checks_and_errors": {"resistance": "This method missed its lab check. On sharp joins of 27 pairs of elemental metals, the main method differed from the resistances measured in cold, mostly sputtered multilayers by a factor of 1.8 on average, with 16 too high, and several off by over threefold. A magnet counted by a quarter of the sum of its two spins' resistances. Without the 4 pairs that mix most in those samples the mean factor was 1.6. Where two pairs' measurements differ by over 75%, it ordered them rightly 83% of the time. Through a layer of h-BN it was many orders of magnitude under the one measurement, whose transferred sheet may not have been in clean contact. We found no usable measurement for a conducting liner, a residue or a compound's join. As a second code, SIESTA with TBtrans repeated 88 of our smaller junctions in PBEsol, on the same structures and by the same formula. Of those, 53 had a liner or residue, and 81 were drawn at random. It gave no result on 2 more. It hadn't finished 2 more. Our DFT code's whole resistance differed from SIESTA's by a median 1.9%, and by at most 17%.", "adhesion": "Works of adhesion missed our lab check, on 12 similar pairs, nearly all with Cu. Clean cells at 0 K differed from the measurements, most of which were made hot, by 99% of their size on average (10 too high).", "our_tests_of_these_stacks": "In 12 stacks, longer leads with refined k-points moved the resistance by under 4%, but by 9% through graphene. In eight, denser k-points moved the work by under 1%. The structure is far less sure. Nearly tied forms have differed twofold in resistance. In ten such joins a repeat of 1.6 to 2 times the area, with nearly the same amount, changed the resistance by a median 11% and by up to 33%. It changed the work by a median 11% and by up to 43%, except that the weakest join's doubled. Those changes include any misses of the searches. In 12 drawn at random, a search of twice the effort from another seed ended over 0.01 J/m² lower twice and higher twice, by up to 0.09 J/m² (about 4% of a typical work). ", "limits": "A join with foreign atoms is in the lowest form that was found with the conductors' faces free to rearrange, and not as a process would leave it. Leads of one conductor are aligned or twinned, so their clean join has no ordinary grain boundary and little or no resistance, whereas two conductors' has its own. The repeat is too small for wide islands. Semilocal functionals can make an oxide or a halide conduct too well."}, "layers_in_r²SCAN": {"lower Mo": {"crystal": "bcc", "surface_cells": 6, "principal_strains_in_the_plane_percent": [0.0, 0.0], "strain_along_the_normal_percent": 0.0}, "O": {"atoms": {"O": 9}, "atoms_per_nm2": 15.1, "range_of_their_heights_A": 3.28}, "upper Mo": {"crystal": "bcc", "surface_cells": 6, "principal_strains_in_the_plane_percent": [0.0, 0.0], "strain_along_the_normal_percent": 0.0, "least_angle_between_its_closest_rows_and_those_of_the_crystal_below_deg": 0}, "the_conductor's_atoms_at_the_join_beyond_two_perfect_faces": 4}, "resistance": {"by_method": {"r²SCAN": {"specific_resistance_fOhm_m2": 2.32, "conductance_per_fOhm_m2": 0.3198, "perfect_crystal's_ballistic_conductance_per_fOhm_m2": 1.24, "percent_of_channels_reflected": 74.3, "change_in_the_resistance_on_every_other_k_point_percent": -0.5}, "PBEsol": {"specific_resistance_fOhm_m2": 2.14, "conductance_per_fOhm_m2": 0.3419, "perfect_crystal's_ballistic_conductance_per_fOhm_m2": 1.27, "percent_of_channels_reflected": 73.2, "change_in_the_resistance_on_every_other_k_point_percent": 0.2}, "LAK": {"specific_resistance_fOhm_m2": 2.51, "conductance_per_fOhm_m2": 0.2991, "perfect_crystal's_ballistic_conductance_per_fOhm_m2": 1.21, "percent_of_channels_reflected": 75.2, "change_in_the_resistance_on_every_other_k_point_percent": -0.9}}, "range_across_methods_as_percent_of_their_mean": 16.1, "what_it_adds_to_a_via_of_10_by_10_nm_in_r²SCAN_ohm": 23.2}, "adhesion": {"the weakest cut": {"work_of_separation_J_m2": {"r²SCAN": 2.54, "PBEsol": 2.64, "RPBE": 1.58}, "O_atoms_on_each_half": {"lower": 5, "upper": 4}, "outer_layers_of_each_relaxed_half_ending_at_its_face": {"lower": "6 Mo / 6 Mo / 5 O + 4 Mo", "upper": "6 Mo / 6 Mo + 1 O / 3 O"}, "work_functions_of_the_parted_faces_in_r²SCAN_eV": {"lower half": 3.94, "upper half": 4.82}}}, "other_low_forms": [{"r²SCAN_energy_over_the_given_form_J_m2": 0.03, "the_conductor's_atoms_at_the_join_beyond_two_perfect_faces": -2, "r²SCAN_specific_resistance_fOhm_m2": 2.42}, {"r²SCAN_energy_over_the_given_form_J_m2": 0.044, "the_conductor's_atoms_at_the_join_beyond_two_perfect_faces": -3, "r²SCAN_specific_resistance_fOhm_m2": 2.94}], "with_copper_for_comparison": {"Cu(111) | about 15 O atoms per nm² | Cu(111)": {"specific_resistance_fOhm_m2": {"r²SCAN": 2.24, "PBEsol": 2.09, "LAK": 2.35}, "work_of_separation_J_m2": {"r²SCAN": 0.81, "PBEsol": 0.86}, "notes": ["On parting, 12 Cu of the leads moved by over 1 Å (up to 3.9), and the work includes whatever that rebuilding gains."]}}, "bonds_and_charges_in_r²SCAN": {"O": {"its_atoms": {"O": {"atoms": 9, "mean_bader_charge_e": -1.19, "mean_hirshfeld_moment_muB": 0.0}}, "their_neighbours": {"O-O": {"shortest_A": 2.69}, "O-Mo": {"shortest_A": 1.96, "within_2.53_A": {"for_each_atom": 4.2, "mean_A": 2.13}}}, "the_leads'_atoms_within_its_range_of_heights": {"Mo": {"atoms": 4, "mean_bader_charge_e": 0.72, "mean_hirshfeld_moment_muB": -0.03}}, "the_leads'_atoms_that_it_touches_beyond_that_range": {"Mo": {"atoms": 14, "mean_bader_charge_e": 0.49, "mean_hirshfeld_moment_muB": 0.05}}}, "the leads' deeper relaxed planes": {"lower Mo": {"Mo": {"atoms": 16, "mean_bader_charge_e": 0.03, "mean_hirshfeld_moment_muB": -0.01}}, "upper Mo": {"Mo": {"atoms": 16, "mean_bader_charge_e": 0.02, "mean_hirshfeld_moment_muB": -0.01}}}, "net_bader_charge_e_per_nm2": {"O": -18.0}}, "notes": ["From the bottom up, the repeat's layers of atoms around the O are 6 Mo / 6 Mo / 6 Mo + 2 O / 5 O + 4 Mo / 6 Mo + 2 O / 6 Mo / 6 Mo, with 1.6, 1.7, 1.9, 1.9, 1.7 and 1.6 Å between their mean heights. The plane there that the fewest bonds between the leads' atoms cross has 26% as many as in the lower crystal, counting a bond as fading from 2.81 to 3.14 Å.", "r²SCAN found moments of up to 1.1 μB in the stack, 1.1 μB in the lower half and 1.1 μB in the upper half, counting the slab's far faces. The other methods' single points lost them, so those moments may be an artefact of r²SCAN."], "structure": {"about": "The relaxed slab. Its first 18 atoms and its next 18 are perfect crystal, which the lower and the upper lead continue.", "cell_A": [[7.0454, 0.0, 0.0], [2.8182, 8.4545, 0.0], [0.0, 0.0, 37.0]], "atoms_A": [["Mo", 3.523, 3.523, 9.651], ["Mo", 6.341, 4.932, 9.651], ["Mo", 2.114, 6.341, 9.651], ["Mo", 4.932, 7.75, 9.651], ["Mo", 4.932, 0.705, 9.651], ["Mo", 0.705, 2.114, 9.651], ["Mo", 1.409, 4.227, 8.075], ["Mo", 4.227, 5.636, 8.075], ["Mo", 7.045, 7.045, 8.075], ["Mo", 0.0, 0.0, 8.075], ["Mo", 2.818, 1.409, 8.075], ["Mo", 5.636, 2.818, 8.075], ["Mo", 6.341, 4.932, 6.5], ["Mo", 2.114, 6.341, 6.5], ["Mo", 4.932, 7.75, 6.5], ["Mo", 4.932, 0.705, 6.5], ["Mo", 0.705, 2.114, 6.5], ["Mo", 3.523, 3.523, 6.5], ["Mo", 2.115, 6.339, 26.303], ["Mo", 4.933, 7.749, 26.303], ["Mo", 4.933, 0.703, 26.303], ["Mo", 0.706, 2.112, 26.303], ["Mo", 3.524, 3.521, 26.303], ["Mo", 6.342, 4.93, 26.303], ["Mo", 4.228, 5.635, 27.879], ["Mo", 7.046, 7.044, 27.879], ["Mo", 0.001, -0.001, 27.879], ["Mo", 2.819, 1.408, 27.879], ["Mo", 5.637, 2.817, 27.879], ["Mo", 1.41, 4.226, 27.879], ["Mo", 6.342, 4.93, 29.454], ["Mo", 2.115, 6.339, 29.454], ["Mo", 4.933, 7.749, 29.454], ["Mo", 4.933, 0.703, 29.454], ["Mo", 0.706, 2.112, 29.454], ["Mo", 3.524, 3.521, 29.454], ["Mo", 4.937, 0.653, 16.05], ["Mo", 7.592, 2.125, 15.948], ["Mo", 3.528, 3.463, 15.969], ["Mo", 6.345, 4.95, 16.018], ["Mo", 2.147, 6.389, 15.96], ["Mo", 4.997, 7.756, 15.955], ["Mo", 2.825, 1.411, 14.285], ["Mo", 5.634, 2.801, 14.415], ["Mo", 1.427, 4.215, 14.462], ["Mo", 4.217, 5.635, 14.447], ["Mo", 7.053, 7.065, 14.418], ["Mo", 0.004, 0.002, 14.265], ["Mo", 7.747, 2.127, 12.793], ["Mo", 3.511, 3.535, 12.807], ["Mo", 6.341, 4.934, 12.835], ["Mo", 2.123, 6.33, 12.808], ["Mo", 4.936, 7.739, 12.791], ["Mo", 4.929, 0.707, 12.799], ["Mo", 5.634, 2.823, 11.232], ["Mo", 1.41, 4.229, 11.241], ["Mo", 4.229, 5.634, 11.238], ["Mo", 7.049, 7.041, 11.23], ["Mo", 0.007, -0.005, 11.202], ["Mo", 2.812, 1.413, 11.206], ["Mo", 4.938, 0.721, 19.875], ["Mo", 7.642, 2.099, 20.005], ["Mo", 3.542, 3.418, 20.058], ["Mo", 6.341, 4.942, 19.938], ["Mo", 9.152, 6.424, 20.051], ["Mo", 4.991, 7.746, 20.009], ["Mo", -0.003, 0.003, 21.67], ["Mo", 2.827, 1.395, 21.665], ["Mo", 5.631, 2.802, 21.533], ["Mo", 1.415, 4.215, 21.502], ["Mo", 4.216, 5.641, 21.513], ["Mo", 7.057, 7.063, 21.511], ["Mo", 4.93, 7.726, 23.168], ["Mo", 4.93, 0.702, 23.134], ["Mo", 0.708, 2.136, 23.166], ["Mo", 3.526, 3.54, 23.167], ["Mo", 6.342, 4.933, 23.116], ["Mo", 2.11, 6.323, 23.165], ["Mo", 7.05, 7.039, 24.722], ["Mo", 0.007, -0.005, 24.742], ["Mo", 2.813, 1.41, 24.74], ["Mo", 5.635, 2.823, 24.722], ["Mo", 1.413, 4.225, 24.717], ["Mo", 4.226, 5.635, 24.719], ["O", 5.073, 7.509, 17.974], ["O", 4.831, 0.26, 17.975], ["O", 6.975, 0.021, 19.607], ["O", 2.068, 6.164, 17.998], ["O", 6.96, 0.037, 16.326], ["Mo", 5.704, 3.174, 18.207], ["O", 3.632, 3.696, 18.011], ["O", 7.595, 2.375, 17.976], ["O", 3.004, 1.352, 16.337], ["Mo", 4.511, 5.56, 17.721], ["Mo", 8.186, 4.329, 17.719], ["Mo", 7.004, 6.772, 18.08], ["O", 2.925, 1.362, 19.601]]}, "run_times": ["r²SCAN relaxation of a bulk crystal, in our DFT code (1 atoms): 10 s on 8 vCPUs (AMD EPYC).", "r²SCAN relaxation of the bulk crystals on their common plane lattice, in our DFT code (1 atoms): 15 s on 8 vCPUs (AMD EPYC).", "search for the stack's forms with the learned potentials PET-MAD-XS and PET-MAD, 7 runs (90 to 97 atoms): 958 to 2,708 s each on 16 vCPUs (AMD EPYC, Intel Xeon).", "r²SCAN relaxation of the stack, in our DFT code, 13 runs (90 to 98 atoms): 364 to 1,182 s each on 16 vCPUs (AMD EPYC).", "r²SCAN single point of a strained bulk crystal, in our DFT code (1 atoms): 22 s on 8 vCPUs (AMD EPYC).", "r²SCAN single point, in our DFT code, 8 runs (46 to 97 atoms): 78 to 491 s each on one H200.", "r²SCAN relaxation of the stack, in our DFT code, 3 runs (90 to 97 atoms): 27 to 39 s each on one H200.", "search for the weakest cut with the learned potentials PET-MAD-XS and PET-MAD, 2 runs (97 atoms): 255 to 747 s each on 16 vCPUs (AMD EPYC, Intel Xeon).", "r²SCAN relaxation of one of the parted halves, in our DFT code, 12 runs (46 to 51 atoms): 9 to 17 s each on one H200.", "PBEsol relaxation of a bulk crystal, in our DFT code (1 atoms): 8 s on 16 vCPUs (AMD EPYC).", "PBEsol single point, in our DFT code, 3 runs (46 to 97 atoms): 16 to 24 s each on one H200.", "RPBE relaxation of a bulk crystal, in our DFT code (1 atoms): 10 s on 16 vCPUs (AMD EPYC).", "RPBE single point, in our DFT code, 3 runs (46 to 97 atoms): 15 to 29 s each on one H200.", "r²SCAN transmission in our DFT code, 3 runs (174 to 181 atoms): 77 to 81 s each on one H200.", "PBEsol transmission in our DFT code (181 atoms): 76 s on one H100.", "LAK transmission in our DFT code (181 atoms): 85 s on one H200."]}